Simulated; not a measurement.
{"formula": "Nb3Au", "space_group": "Pm-3n", "property": "relaxed structure and formation energy", "method": {"name": "r²SCAN", "program": "our DFT code", "known_error": "On alloys and other crystals with few anions or none in our tests, it missed measured formation enthalpies by 0.05 eV per atom and volumes by 1.5% on average. Its competing phases and elements may have used any of our builds. Put on one zero, their energies agreed within 0.13 meV per atom in nine of ten, but about one magnetic run in fifty ended in another state."}, "notes": ["A learned potential took the relaxation's first steps, and DFT finished it. No distortion of lower symmetry was looked for, except any that an order of spins or orbitals brings, so the crystal may be unstable against one.", "The values with spin–orbit coupling rest on a further run, with no atom moved and the spins started along c. All the others leave it out. In our tests on six compounds, our DFT code and VASP differed by 0.01 eV per atom on average in the coupling's effect on the formation energy.", "The hull is built from a list of measured and predicted phases of these elements, in the same method. Most of those were relaxed by a learned potential and then loosely by DFT, which in a few left the potential's cell as it was.", "In our tests the cohesive energies of 22 transition metals missed by 0.4 eV per atom on average, and a compound carries its elements' errors in proportion.", "The states at the Fermi level are averaged over about 0.1 eV.", "The formation energy is relative to bcc Nb and fcc Au."], "caution": "Some of these results are doubtful; see the notes after them.", "values": {"formation_energy_eV_per_atom": -0.129, "energy_above_hull_meV_per_atom": 5, "cohesive_energy_eV_per_atom": 5.81, "band_gap_eV": 0.0, "states_at_fermi_level_per_eV_per_atom": 1.39, "unenhanced_sommerfeld_coefficient_mJ_per_K2_per_mol_of_atoms": 3.27, "density_g_per_cm3": 11.12, "volume_Å3_per_atom": 17.76, "magnetic_order": "ferromagnetic", "kind_of_order_is_decided_in_this_method": false, "net_moment_μB_per_formula_unit": 0.68, "formation_energy_with_spin_orbit_eV_per_atom": -0.162, "band_gap_with_spin_orbit_eV": 0.0, "dimensions_of_bonding": 3, "is_polar": false, "nearest_neighbours_Å": {"Nb–Nb": 2.61, "Nb–Au": 2.92}, "neighbours": {"Nb": "10 Nb (2 at 2.61 and 8 at 3.20 Å) and 4 Au at 2.92 Å", "Au": "12 Nb at 2.92 Å [icosahedron]"}, "lowest_mixture_of_other_formulas": [{"formula": "Nb13Au3", "space_group": "Pmmm", "share_of_atoms": 0.706, "formation_energy_eV_per_atom": -0.11, "structure_is_by_analogy": true}, {"formula": "Nb3Au2", "space_group": "I4/mmm", "share_of_atoms": 0.294, "formation_energy_eV_per_atom": -0.193, "structure_is_from": "the Materials Project"}], "energy_above_that_mixture_meV_per_atom": 5}, "measured": ["Measured at an unlisted temperature: a = 5.208 Å (Flükiger et al., Physics Letters A, 1969; COD 1510254). The relaxed volume is 0.6% larger.", "The measured Debye temperature is 253 K, by calorimetry (quoted by Flükiger, thesis, 1987).", "The measured superconducting critical temperature is 11.5 K (quoted by Alekseevskiĭ, Soviet Physics Uspekhi, 1968).", "Measured: Sommerfeld coefficient 5.71 mJ/(K²·mol of atoms) (A15).", "Measured: band gap 0 eV (A15, a metal, no gap).", "Measured: volume 17.66 Å³/atom (diffraction).", "Measured: volume 17.73 Å³/atom (diffraction)."], "structure": {"cell": {"a": 5.218}, "sites": [["Nb", "6c", 0.25, 0, 0.5], ["Au", "2a", 0, 0, 0]], "relaxed_in": "r²SCAN", "before_relaxation": {"source": "a measured one from the Crystallography Open Database", "space_group": "Pm-3n", "cell": {"a": 5.208}, "sites": [["Nb", "6c", 0.25, 0, 0.5], ["Au", "2a", 0, 0, 0]]}}, "notes_on_the_results": {"notes": ["Another structure of this formula, one from the Materials Project in space group Cmmm, lies 20 meV per atom above the crystal.", "The relaxed crystal is itself among the listed phases, one from the Materials Project, and the Materials Project or the COD lists a sample in its space group.", "The magnetic order is undecided, since the lowest states are too close to rank with confidence. DFT often gives a metal weak moments that the real one lacks, so this one's may not be real.", "Its states at the Fermi level have no value with spin–orbit coupling, since the ground state and the further runs with it and without it don't all have the same net moment, which may or may not be the coupling's doing."]}, "run_times": {"relaxation_and_ground_state": ["Our DFT code, r²SCAN single point, 9 runs (8 atoms): from 6 s (500 k-points, light settings) to 28 s (500 k-points, spin-polarised, light settings) on 4 vCPUs, summing to 2.2 min.", "Our DFT code, r²SCAN single point, 5 runs (spin-polarised, light settings): from 12 s to 3.5 min (both of those: 8 atoms, 500 k-points) on 16 vCPUs, summing to 5.8 min.", "Our DFT code, r²SCAN relaxation (8 atoms, 256 k-points, spin-polarised, 4 steps): 19 s on 4 vCPUs (Intel Xeon).", "Our DFT code, r²SCAN single point with band energies (8 atoms, 686 k-points, bands at 78 k-points, spin-polarised): 8 s on 16 vCPUs (AMD EPYC).", "Our DFT code, r²SCAN single point with density of states, 2 runs (8 atoms, 128 k-points, 1,024-point k-mesh for the density of states, spin-polarised): 17 s each on 4 vCPUs (Intel Xeon).", "Our DFT code, r²SCAN+SOC single point with density of states (8 atoms, 128 k-points, 1,024-point k-mesh for the density of states): 81 s on 16 vCPUs (Intel Xeon).", "Together these used 2.1 vCPU-hours."]}}